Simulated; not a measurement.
{"formula": "HgZnTe2", "space_group": "Pmn2_1", "property": "relaxed structure and formation energy", "method": {"name": "r²SCAN+rVV10", "program": "dft", "known_error": "On compounds with a large volume per atom in our tests, it missed measured formation enthalpies by 0.06 eV per atom and volumes by 1.7% on average. Its competing phases and elements may have used any of our builds. Put on one zero, their energies agreed within 0.13 meV per atom in nine of ten, but about one magnetic run in fifty ended in another state."}, "notes": ["A learned potential took the relaxation's first steps, and DFT finished it. No distortion of lower symmetry was looked for, except any that an order of spins or orbitals brings, so the crystal may be unstable against one.", "The values with spin–orbit coupling rest on a further run, with no atom moved. All the others leave it out.", "The hull is built from a list of measured and predicted phases of these elements, in the same method. Most of those were relaxed by a learned potential and then loosely by DFT, which in a few left the potential's cell as it was.", "A label such as Te1 counts that element's sites, in the structure's order.", "The formation energy is relative to solid Hg, hcp Zn and trigonal Te.", "Its two gaps alone don't show whether spin–orbit coupling has inverted the bands.", "With spin–orbit coupling a gap in r²SCAN+rVV10 is usually too narrow, unless the bands are inverted, so it needn't be nearer the real one than the gap without."], "caution": "Some of these results are doubtful; see the notes after them.", "values": {"formation_energy_eV_per_atom": -0.339, "energy_above_hull_meV_per_atom": 8, "cohesive_energy_eV_per_atom": 2.2, "band_gap_eV": 0.5, "gap_is_direct": true, "least_direct_gap_eV": 0.5, "density_g_per_cm3": 6.94, "volume_Å3_per_atom": 31.18, "magnetic_order": "none", "formation_energy_with_spin_orbit_eV_per_atom": -0.344, "band_gap_with_spin_orbit_eV": 0.28, "least_direct_gap_with_spin_orbit_eV": 0.28, "dimensions_of_bonding": 3, "is_polar": true, "nearest_neighbours_Å": {"Zn–Te": 2.62, "Hg–Te": 2.81}, "neighbours": {"Hg": "4 Te (3 at 2.81 and 1 at 2.83 Å) [HgTe₄ tetrahedron, angles 104 to 113°]", "Zn": "4 Te (1 at 2.62, 1 at 2.64 and 2 at 2.66 Å) [ZnTe₄ tetrahedron]", "Te1": "3 Zn (1 at 2.64 and 2 at 2.66 Å) and 1 Hg at 2.81 Å", "Te2": "1 Zn at 2.62 Å and 3 Hg (2 at 2.81 and 1 at 2.83 Å)"}, "lowest_mixture_of_other_formulas": [{"formula": "HgTe", "space_group": "F-43m", "share_of_atoms": 0.5, "formation_energy_eV_per_atom": -0.161, "structure_is_from": "the Materials Project"}, {"formula": "ZnTe", "space_group": "F-43m", "share_of_atoms": 0.5, "formation_energy_eV_per_atom": -0.534, "structure_is_from": "the Materials Project"}], "energy_above_that_mixture_meV_per_atom": 8}, "structure": {"cell": {"a": 4.439, "b": 8.916, "c": 6.302}, "sites": [["Hg", "2a", 0, 0.1388, 0], ["Zn", "2a", 0, 0.6185, -0.0003], ["Te", "2a", 0, 0.3907, 0.2679], ["Te", "2a", 0, 0.8652, 0.2264]], "relaxed_in": "r²SCAN+rVV10", "before_relaxation": {"source": "a calculated one from the Alexandria database", "space_group": "Pmn2_1", "cell": {"a": 4.519, "b": 9.066, "c": 6.42}, "sites": [["Hg", "2a", 0, 0.1364, 0], ["Zn", "2a", 0, 0.6176, 0.0004], ["Te", "2a", 0, 0.3894, 0.2677], ["Te", "2a", 0, 0.8641, 0.2279]]}}, "notes_on_the_results": {"notes": ["With a gap as narrow as this crystal's, r²SCAN+rVV10 can put the wrong valley lowest, as it does in Ge.", "Through its 4 Te, Hg shares corners with 6 Hg (Hg–Te–Hg 104 to 109°) and 6 Zn. Through its 4 Te, Zn shares corners with 6 Hg and 6 Zn (Zn–Te–Zn 112 to 113°).", "Another structure of this formula, one built by analogy in space group I-42d, lies 6 meV per atom below the crystal. That structure has a formation energy of −0.345 eV per atom and 31.2 Å³ per atom, and is listed with 8 atoms in its primitive cell. On its own mesh of k-points, that structure's gap is 0.6 eV in r²SCAN+rVV10 (a full calculation, which looks between those k-points, may find it up to 1 eV narrower, or closed).", "No moments survive from a start with parallel spins.", "The band gap is direct, at Γ.", "In r²SCAN+rVV10, a gap as narrow as this crystal's is often half the real one, or less."]}, "run_times": {"relaxation_and_ground_state": ["The learned potential PET-MAD, first guess at the structure, which DFT may not use (8 atoms): 11 s on 4 vCPUs (AMD EPYC).", "r²SCAN+rVV10 single point, 4 runs (8 atoms): from 10 s (48 k-points) to 24 s (144 k-points) on 4 vCPUs, summing to 77 s.", "r²SCAN+rVV10 relaxation (8 atoms, 80 k-points, 5 steps): 12 s on 16 vCPUs (AMD EPYC).", "r²SCAN+rVV10 single point with band energies (8 atoms, 96 k-points, bands at 126 k-points): 15 s on 16 vCPUs (AMD EPYC).", "r²SCAN+rVV10 single point with band energies (8 atoms, 96 k-points, bands at 4 k-points): 14 s on 4 vCPUs (AMD EPYC).", "r²SCAN+rVV10+SOC single point with band energies, 2 runs (8 atoms, 48 k-points): 15 s (with a search for the band edges over many further k-points) and 16 s (bands at 12 k-points) on 16 vCPUs (AMD EPYC).", "Together these used 22 vCPU-minutes."]}}